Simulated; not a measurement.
{"formula": "BaSn2IF5", "space_group": "Pmma", "property": "phonon spectrum", "method": {"name": "harmonic phonons by finite displacements in r²SCAN+rVV10", "program": "Our DFT code for the forces and phonopy 4.13 for the interpolation, with our own scripts for the force constants and sums", "known_error": "In our tests of r²SCAN, 11 of 136 crystals with a measured structure had an imaginary mode, and in 7 crystals whose lowest mode was at 20i to 73i cm⁻¹, VASP's lay within 9 cm⁻¹ of it."}, "notes": ["The force constants are from frozen waves at 8 distinct wavevectors, on a superlattice that is at least 8 Å across.", "The LO–TO splitting is from Born charges and ε∞ found by perturbation theory in our DFT code with r²SCAN.", "The optical frequencies at Γ are without the shift of the longitudinal modes.", "The zone's boundary is listed only where a wave doubles the cell.", "The dispersion's lines are in the reciprocal axes of the conventional cell, and run from Γ up to the wave that doubles the primitive cell. A point with * is interpolated, which is least sure for the lowest branches, and can make a real mode imaginary. At ζ = 0 the longitudinal modes have their shift for that direction. On a superlattice under 10 Å across, a low mode with * can be off by half or more, as one was in our test of HfVGe. A mode with * that lies below the lowest calculated one may be the interpolation's own error.", "A negative frequency is an imaginary one.", "Wavevectors q are in the reciprocal axes of the conventional cell.", "The values leave out spin–orbit coupling.", "The remaining notes are on the crystal's structure and ground state.", "The gap of a halide in r²SCAN+rVV10 is typically 25 to 35% too narrow, by our tests.", "With spin–orbit coupling a gap in r²SCAN+rVV10 is usually too narrow, so it needn't be nearer the real one than the gap without."], "caution": "Some of these results are doubtful; see the notes after them.", "values": {"has_imaginary_modes": true, "most_imaginary_frequency_cm-1": -36, "most_imaginary_at": "q = (1/2, 0, 0)", "highest_frequency_cm-1": 488, "optical_frequencies_at_gamma_cm-1": [-34, -34, -31, -26, 42, 44, 55, 58, 59, 60, 62, 63, 69, 71, 73, 90, 91, 96, 102, 108, 127, 133, 136, 145, 150, 150, 152, 155, 184, 185, 211, 219, 224, 227, 230, 232, 236, 250, 250, 261, 272, 287, 290, 295, 298, 301, 302, 392, 398, 450, 467], "highest_longitudinal_frequency_at_gamma_cm-1": 488, "frequencies_at_zone_boundary_cm-1": {"q = (1/2, 0, 0)": [-36, -36, -23, -23, 33, 33, 44, 44, 48, 48, 56, 56, 66, 66, 70, 70, 81, 81, 90, 90, 106, 106, 108, 108, 121, 121, 141, 141, 167, 167, 174, 174, 207, 207, 227, 227, 231, 231, 249, 249, 257, 257, 266, 266, 294, 294, 295, 295, 302, 302, 408, 408, 456, 456], "q = (1/2, 0, 1/2)": [-36, -36, -23, -23, 29, 29, 38, 38, 47, 47, 63, 63, 67, 67, 69, 69, 83, 83, 86, 86, 103, 103, 108, 108, 121, 121, 144, 144, 167, 167, 178, 178, 199, 199, 228, 228, 230, 230, 249, 249, 249, 249, 265, 265, 294, 294, 296, 296, 302, 302, 412, 412, 456, 456], "q = (0, 0, 1/2)": [-35, -34, -30, -26, 22, 35, 38, 38, 39, 46, 52, 58, 59, 62, 65, 67, 71, 75, 93, 95, 97, 101, 107, 127, 133, 137, 149, 149, 152, 154, 156, 186, 187, 211, 216, 227, 230, 231, 232, 234, 250, 250, 261, 271, 290, 296, 298, 301, 303, 353, 394, 398, 471, 483], "q = (0, 1/2, 1/2)": [-20, 28, 52, 53, 56, 59, 64, 67, 69, 69, 71, 77, 77, 78, 90, 93, 97, 108, 108, 109, 116, 123, 128, 130, 131, 142, 154, 157, 158, 162, 171, 177, 179, 194, 199, 205, 217, 220, 238, 253, 275, 278, 284, 290, 290, 297, 304, 305, 319, 335, 400, 415, 419, 425], "q = (0, 1/2, 0)": [-15, 24, 46, 53, 59, 61, 65, 65, 73, 74, 74, 75, 75, 84, 86, 91, 104, 107, 107, 108, 116, 121, 122, 131, 138, 142, 150, 154, 157, 163, 171, 178, 179, 193, 203, 204, 216, 220, 244, 248, 274, 275, 284, 285, 289, 291, 308, 321, 322, 336, 400, 411, 419, 425], "q = (1/2, 1/2, 1/2)": [6, 6, 58, 58, 62, 62, 63, 63, 70, 70, 74, 74, 82, 82, 83, 83, 105, 105, 110, 110, 113, 113, 131, 131, 144, 144, 147, 147, 154, 154, 178, 178, 178, 178, 211, 211, 218, 218, 247, 247, 278, 278, 285, 285, 292, 292, 306, 306, 327, 327, 408, 408, 422, 422], "q = (1/2, 1/2, 0)": [14, 14, 55, 55, 61, 61, 64, 64, 70, 70, 74, 74, 77, 77, 92, 92, 105, 105, 110, 110, 115, 115, 128, 128, 141, 141, 147, 147, 154, 154, 178, 178, 179, 179, 211, 211, 218, 218, 246, 246, 277, 277, 280, 280, 292, 292, 313, 313, 329, 329, 407, 407, 421, 421]}, "dispersion_cm-1": {"(ζ, 0, 0)": {"ζ = 0": [-34, -34, -31, -26, 0, 0, 0, 42, 55, 58, 59, 60, 60, 62, 63, 71, 73, 75, 91, 96, 102, 108, 111, 127, 133, 136, 145, 149, 150, 152, 155, 184, 202, 211, 224, 227, 230, 232, 236, 250, 250, 259, 272, 287, 287, 290, 295, 298, 301, 303, 398, 415, 450, 467], "ζ = 1/4*": [-37, -34, -27, -24, 17, 24, 27, 47, 48, 53, 57, 59, 62, 64, 68, 74, 75, 77, 87, 95, 102, 108, 109, 120, 121, 135, 136, 144, 160, 163, 164, 181, 203, 210, 227, 227, 230, 232, 241, 250, 250, 260, 269, 278, 290, 291, 296, 297, 301, 302, 401, 413, 451, 464], "ζ = 7/24*": [-37, -34, -26, -24, 20, 28, 31, 46, 49, 52, 57, 59, 63, 64, 68, 74, 76, 77, 87, 94, 103, 107, 109, 118, 119, 133, 137, 144, 161, 165, 165, 181, 204, 209, 227, 227, 230, 231, 243, 249, 249, 260, 269, 275, 291, 291, 296, 297, 301, 302, 402, 412, 452, 463], "ζ = 1/2": [-36, -36, -23, -23, 33, 33, 44, 44, 48, 48, 56, 56, 66, 66, 70, 70, 81, 81, 90, 90, 106, 106, 108, 108, 121, 121, 141, 141, 167, 167, 174, 174, 207, 207, 227, 227, 231, 231, 249, 249, 257, 257, 266, 266, 294, 294, 295, 295, 302, 302, 408, 408, 456, 456]}, "(0, ζ, 0)": {"ζ = 0": [-34, -31, -26, 0, 0, 0, 42, 44, 55, 58, 58, 59, 62, 63, 69, 71, 73, 90, 91, 96, 97, 102, 108, 127, 133, 136, 145, 150, 152, 155, 184, 185, 211, 219, 224, 227, 230, 232, 236, 243, 250, 261, 272, 287, 290, 295, 297, 298, 301, 314, 392, 398, 450, 467], "ζ = 1/4*": [31, 34, 38, 48, 54, 57, 60, 61, 62, 64, 66, 69, 72, 75, 78, 80, 84, 87, 97, 97, 101, 120, 127, 129, 134, 147, 147, 148, 158, 162, 173, 191, 198, 205, 213, 216, 221, 227, 232, 251, 253, 259, 278, 278, 294, 295, 306, 310, 310, 329, 396, 404, 433, 443], "ζ = 1/2": [-15, 24, 46, 53, 59, 61, 65, 65, 73, 74, 74, 75, 75, 84, 86, 91, 104, 107, 107, 108, 116, 121, 122, 131, 138, 142, 150, 154, 157, 163, 171, 178, 179, 193, 203, 204, 216, 220, 244, 248, 274, 275, 284, 285, 289, 291, 308, 321, 322, 336, 400, 411, 419, 425]}, "(0, 0, ζ)": {"ζ = 0": [-34, -34, -31, -26, 0, 0, 0, 42, 44, 55, 58, 59, 60, 62, 63, 69, 73, 84, 90, 91, 96, 104, 108, 127, 133, 137, 149, 150, 152, 153, 155, 184, 185, 215, 219, 224, 227, 230, 232, 236, 250, 250, 261, 272, 290, 295, 298, 301, 303, 355, 392, 398, 467, 488], "ζ = 1/4*": [-34, -34, -30, -26, 14, 18, 25, 40, 46, 50, 55, 59, 59, 61, 62, 71, 74, 78, 91, 93, 96, 103, 108, 127, 133, 137, 149, 150, 152, 154, 155, 185, 186, 213, 217, 225, 229, 231, 232, 235, 250, 250, 261, 271, 290, 295, 298, 301, 303, 354, 393, 398, 469, 486], "ζ = 1/2": [-35, -34, -30, -26, 22, 35, 38, 38, 39, 46, 52, 58, 59, 62, 65, 67, 71, 75, 93, 95, 97, 101, 107, 127, 133, 137, 149, 149, 152, 154, 156, 186, 187, 211, 216, 227, 230, 231, 232, 234, 250, 250, 261, 271, 290, 296, 298, 301, 303, 353, 394, 398, 471, 483]}}, "density_of_states": {"bin_width_cm-1": 25, "percent_of_modes": [1, 6, 17, 9, 8, 7, 7, 5, 6, 6, 5, 6, 6, 1, 0, 1, 4, 2, 1, 0], "percent_imaginary": 1.3}, "mean_frequency_cm-1": null, "zero_point_energy_meV_per_atom": null, "vibrational_entropy_J_per_K_mol_atoms": null, "isochoric_heat_capacity_J_per_K_mol_atoms": null}, "structure": {"cell": {"a": 9.159, "b": 4.236, "c": 9.229}, "sites": [["Ba", "2e", 0.25, 0, 0.031], ["Sn", "4j", 0.0383, 0.5, 0.7042], ["I", "2e", 0.25, 0, 0.4277], ["F", "2f", 0.25, 0.5, 0.8353], ["F", "4i", 0.0588, 0, 0.8077], ["F", "4j", 0.0974, 0.5, 0.1161]], "relaxed_in": "r²SCAN+rVV10", "starting_structure": "a calculated one from the Open Quantum Materials Database"}, "ground_state": {"method": "r²SCAN+rVV10", "program": "our DFT code", "energy_above_hull_meV_per_atom": 0, "magnetic_order": "none"}, "notes_on_the_results": {"notes": ["There are imaginary modes at 6 of the 8 wavevectors that were calculated. The lowest calculated mode is 36i cm⁻¹ at q = (1/2, 0, 0). It has 91% of its kinetic energy on Sn, and moves the atoms mostly along b. Sn moves furthest. So the crystal would distort at 0 K, unless zero-point motion prevents it. Heat can make such a structure stable, which harmonic phonons can't show.", "The sums over the modes don't count as values, since they need every mode to be real. With every imaginary mode, which is 1.3% of all, taken as a real one of the same size, the sums over the zone give a mean frequency of 173 cm⁻¹, a zero-point energy of 32.2 meV per atom, and at 298 K an entropy of 36.7 and a heat capacity of 23.1 J/(K·mol of atoms). The lowest gap in the spectrum runs from 355 to 392 cm⁻¹."]}, "run_times": {"this_property": ["Our DFT code, r²SCAN+rVV10 single point (18 atoms, 48 k-points): 23 s on 4 vCPUs (AMD EPYC).", "Our DFT code, r²SCAN+rVV10 single point, 75 runs: from 10 s (18 atoms, 48 k-points) to 30 s (36 atoms, 24 k-points) on 16 vCPUs (AMD EPYC), summing to 24 min.", "Our DFT code, r²SCAN DFPT permittivity and Born charges with their ground state (18 atoms, 40 k-points, further k-points of its own for the field's response): 49 s on 16 vCPUs (AMD EPYC).", "phonopy, phonon spectrum and thermal properties from given force constants (18 atoms): 3 s on 4 vCPUs (AMD EPYC).", "phonopy, phonon density of states from given force constants (18 atoms): 2 s on 4 vCPUs (AMD EPYC).", "phonopy, phonon dispersion from given force constants (18 atoms): 2 s on 4 vCPUs (AMD EPYC).", "Together these used 6.6 vCPU-hours."]}}